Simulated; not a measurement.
{"material": "amorphous Al₀.₉Zr₀.₁O₁.₃₃N₀.₁₅ on SiGe", "family": "amorphous insulators on silicon, germanium and other cubic channels", "design": {"channel": "SiGe", "host": "Al", "guest": "Zr", "share": 0.1, "nitrogen": 0.1}, "what": "one periodic stack of amorphous Al₀.₉Zr₀.₁O₁.₃₃N₀.₁₅ and SiGe(001), with two interfaces", "formula": "Al52Zr6Ge44N10O91Si44", "method": "A stack is periodic, with two abrupt interfaces on SiGe(001), and has no native oxide, interlayer, hydrogen or fixed charge. The insulator has just enough extra anions to take the electrons of the faces' cut bonds. The channel is an unstrained, ordered cell of eight atoms, and not a random alloy. The insulator was melted and quenched between the faces by the learned potential PET-MAD, with every mass set to 25 u, under restraints that keep the channel whole, its back bonds free of anions, the anions apart and the film unpolarised. Then r²SCAN relaxed it for up to about eight steps at one k-point, with the channel's inner planes held, and lined up the two sides by the potentials at their atoms. The insulator's edges are medians over 6 cells of the glass alone, which PET-MAD quenched and r²SCAN relaxed. They are from PBE0 with 1/ε∞ of exact exchange, in one snapshot of PET-MAD's zero-point and 300 K vibrations. The channel's edges are HSE06's at r²SCAN's lattice, with the valence edge raised as spin–orbit coupling raises r²SCAN's. The code is our DFT code, but for the channel's lattice and spin–orbit shift and the glass's ε∞, which are VASP's.", "check_against_measurements": {"summary": "This method failed its check, against internal photoemission from one group on 12 channels and photoemission from seven groups on silicon. Between channels, a change in the insulator's conduction edge over the channel's valence edge was 0.68 eV off (root mean square), where 0.5 was allowed and predicting no change gives 0.70. A change of insulator was 0.69 eV off for electrons, against 0.64, and 0.87 for holes, against 0.92. Without silica, both were about twice as far off as predicting no change. Against internal photoemission, the conduction edges of insulators other than silica lay 0.5 eV too low on silicon, on average, and 0.5 eV too high on germanium. Barriers for holes were 0.7 eV too high on average, and Al₂O₃'s and HfO₂'s on silicon 0.9 to 2.3 eV too high. Nine of the alloy channels weren't compared, SiGe among them. The channel's gap, which the barrier for electrons subtracts, is unchecked, as are the density, the permittivity and the bonds.", "properties": {}}, "caveats": ["The potential feels no long-range field, and it sets where the ions near the interface end up, and so the interface's dipole. Melting eight pairs again in r²SCAN moved their mean barriers by up to 0.7 eV, and the standard errors leave that out.", "A stack has a gap if r²SCAN gives it over 0.3 eV at its one k-point. The others are averaged in, and the mean is unsound if they are the majority.", "By our own rule, a cell is partly crystallised if its cations' strongest Bragg peak is over half a perfect crystal's. Glassy ones have 0.15 to 0.4 of it, and some lie between.", "The hybrid's gaps of these glasses can miss those of real films by about 2 eV either way. Silica's is 9.9 eV against a measured 8.9 (Afanas'ev and Stesmans, 2000)."], "this_stack": {"electron_barrier_ev": 1.461, "hole_barrier_ev": 4.195, "r2scan_gap_at_one_k_point_ev": 0.606}, "mean_of_all_stacks": {"electron_barrier_ev": 2.178, "hole_barrier_ev": 3.475, "percent_with_a_gap": 100.0}, "partly_crystallised": false, "strongest_bragg_peak_of_the_cations": 0.179, "mean_atom_of_the_channel_faces": {"bonds_to_insulator_anions": 2.0, "bonds_to_insulator_cations": 0.125, "bonds_along_the_face": 0.0, "share_with_under_four_bonds": 0.062}, "largest_force_left_ev_angstrom": 0.128, "quench_ps": 13.8, "structure_from_learned_potential": {"lattice_angstrom": [[11.106, 0.0, 0.0], [0.0, 11.106, 0.0], [0.0, 0.0, 31.38]], "sites_fractional": [["Si", 0.0391, 0.0243, 0.4491], ["Ge", 0.2433, 0.2358, 0.4315], ["Si", 0.0235, 0.5134, 0.4492], ["Ge", 0.2492, 0.718, 0.4481], ["Si", 0.5475, 0.0286, 0.4445], ["Ge", 0.7592, 0.2357, 0.4447], ["Si", 0.5172, 0.5146, 0.4407], ["Ge", 0.7194, 0.7191, 0.4389], ["Si", 0.1177, 0.3825, 0.3977], ["Ge", 0.3979, 0.1177, 0.3975], ["Si", 0.1289, 0.8693, 0.4058], ["Ge", 0.3809, 0.62, 0.3958], ["Si", 0.6369, 0.3791, 0.4003], ["Ge", 0.8967, 0.1185, 0.4005], ["Si", 0.6286, 0.8804, 0.3976], ["Ge", 0.8823, 0.6154, 0.4008], ["Si", 0.0039, 0.2505, 0.3541], ["Ge", 0.2477, 0.9958, 0.3568], ["Si", 0.0039, 0.7513, 0.3576], ["Ge", 0.2472, 0.5008, 0.3532], ["Si", 0.5109, 0.2564, 0.3549], ["Ge", 0.7548, 0.0043, 0.3547], ["Si", 0.5034, 0.754, 0.3543], ["Ge", 0.7529, 0.5014, 0.3537], ["Si", 0.1223, 0.125, 0.3097], ["Ge", 0.3778, 0.375, 0.3097], ["Si", 0.1223, 0.625, 0.3097], ["Ge", 0.3778, 0.875, 0.3097], ["Si", 0.6223, 0.125, 0.3097], ["Ge", 0.8778, 0.375, 0.3097], ["Si", 0.6223, 0.625, 0.3097], ["Ge", 0.8778, 0.875, 0.3097], ["Si", 0.0027, 0.0, 0.2654], ["Ge", 0.2472, 0.25, 0.2654], ["Si", 0.0027, 0.5, 0.2654], ["Ge", 0.2472, 0.75, 0.2654], ["Si", 0.5027, 0.0, 0.2654], ["Ge", 0.7472, 0.25, 0.2654], ["Si", 0.5027, 0.5, 0.2654], ["Ge", 0.7472, 0.75, 0.2654], ["Si", 0.1223, 0.375, 0.2212], ["Ge", 0.3778, 0.125, 0.2212], ["Si", 0.1223, 0.875, 0.2212], ["Ge", 0.3778, 0.625, 0.2212], ["Si", 0.6223, 0.375, 0.2212], ["Ge", 0.8778, 0.125, 0.2212], ["Si", 0.6223, 0.875, 0.2212], ["Ge", 0.8778, 0.625, 0.2212], ["Si", 0.0027, 0.25, 0.177], ["Ge", 0.2472, 0.0, 0.177], ["Si", 0.0027, 0.75, 0.177], ["Ge", 0.2472, 0.5, 0.177], ["Si", 0.5027, 0.25, 0.177], ["Ge", 0.7472, 0.0, 0.177], ["Si", 0.5027, 0.75, 0.177], ["Ge", 0.7472, 0.5, 0.177], ["Si", 0.1223, 0.125, 0.1327], ["Ge", 0.3778, 0.375, 0.1327], ["Si", 0.1223, 0.625, 0.1327], ["Ge", 0.3778, 0.875, 0.1327], ["Si", 0.6223, 0.125, 0.1327], ["Ge", 0.8778, 0.375, 0.1327], ["Si", 0.6223, 0.625, 0.1327], ["Ge", 0.8778, 0.875, 0.1327], ["Si", 0.0029, 0.9997, 0.0907], ["Ge", 0.2485, 0.2526, 0.0849], ["Si", 0.0007, 0.502, 0.0865], ["Ge", 0.244, 0.7478, 0.0862], ["Si", 0.5006, 0.0047, 0.089], ["Ge", 0.746, 0.2505, 0.0864], ["Si", 0.4977, 0.5002, 0.0894], ["Ge", 0.753, 0.7482, 0.0897], ["Si", 0.116, 0.3768, 0.0388], ["Ge", 0.3991, 0.1395, 0.0395], ["Si", 0.1055, 0.8703, 0.0449], ["Ge", 0.3791, 0.6226, 0.0429], ["Si", 0.6126, 0.3802, 0.0437], ["Ge", 0.8844, 0.1199, 0.0458], ["Si", 0.6233, 0.8773, 0.0497], ["Ge", 0.8949, 0.6465, 0.0423], ["Si", 0.0109, 0.2278, 0.9978], ["Ge", 0.2378, 0.0175, 0.011], ["Si", 0.0299, 0.797, 0.9776], ["Ge", 0.2675, 0.4811, 0.9935], ["Si", 0.4914, 0.2852, 0.9874], ["Ge", 0.7361, 0.0097, 0.0034], ["Si", 0.5249, 0.7392, 0.006], ["Ge", 0.7279, 0.5358, 0.0083], ["O", 0.9831, 0.9961, 0.4945], ["O", 0.4476, 0.82, 0.9746], ["Al", 0.815, 0.84, 0.666], ["Al", 0.9986, 0.8883, 0.7801], ["O", 0.9452, 0.57, 0.7315], ["O", 0.1025, 0.9745, 0.8097], ["O", 0.5099, 0.6697, 0.8406], ["O", 0.0805, 0.7822, 0.5305], ["Al", 0.9995, 0.907, 0.54], ["O", 0.7545, 0.92, 0.7118], ["O", 0.7041, 0.8972, 0.6264], ["O", 0.9563, 0.1978, 0.8286], ["O", 0.5157, 0.285, 0.6329], ["O", 0.7269, 0.6385, 0.7928], ["Al", 0.3126, 0.2387, 0.8227], ["O", 0.9656, 0.4429, 0.4889], ["Al", 0.0789, 0.6552, 0.7425], ["Al", 0.5518, 0.9005, 0.6439], ["O", 0.6257, 0.0555, 0.7733], ["Al", 0.5202, 0.9918, 0.8595], ["O", 0.1585, 0.7293, 0.9711], ["O", 0.2555, 0.2334, 0.6168], ["Al", 0.4876, 0.7077, 0.5045], ["Al", 0.2353, 0.9458, 0.6012], ["Al", 0.0303, 0.4591, 0.6966], ["O", 0.0997, 0.4231, 0.6462], ["Zr", 0.8012, 0.1284, 0.7941], ["O", 0.3696, 0.3646, 0.564], ["Al", 0.7574, 0.7556, 0.5349], ["O", 0.141, 0.1301, 0.4548], ["N", 0.3585, 0.5305, 0.6399], ["Zr", 0.4087, 0.1926, 0.5887], ["N", 0.4577, 0.4186, 0.7095], ["O", 0.6077, 0.4245, 0.8673], ["Al", 0.7736, 0.9625, 0.9032], ["Al", 0.3631, 0.0112, 0.6997], ["O", 0.0757, 0.1232, 0.8911], ["Al", 0.0867, 0.9426, 0.6964], ["O", 0.0873, 0.0737, 0.7286], ["O", 0.4866, 0.5911, 0.5494], ["Al", 0.5871, 0.4166, 0.7484], ["O", 0.8641, 0.8444, 0.8826], ["Al", 0.6455, 0.2014, 0.5215], ["O", 0.8364, 0.3439, 0.8855], ["O", 0.1126, 0.3966, 0.8638], ["O", 0.4822, 0.9524, 0.4825], ["N", 0.6373, 0.139, 0.4644], ["O", 0.8036, 0.7614, 0.4836], ["O", 0.6192, 0.6416, 0.9859], ["Al", 0.0981, 0.6978, 0.8314], ["O", 0.1221, 0.1328, 0.9838], ["Al", 0.2039, 0.6754, 0.9222], ["O", 0.867, 0.1458, 0.7412], ["O", 0.5931, 0.7947, 0.5401], ["O", 0.8122, 0.6164, 0.8735], ["Al", 0.3672, 0.7419, 0.8501], ["O", 0.4139, 0.8984, 0.8324], ["O", 0.4494, 0.1485, 0.7021], ["O", 0.6142, 0.8159, 0.7805], ["O", 0.6171, 0.369, 0.5464], ["Al", 0.5592, 0.6631, 0.7855], ["Zr", 0.75, 0.2778, 0.943], ["O", 0.4738, 0.9999, 0.9107], ["O", 0.8896, 0.4316, 0.6639], ["Al", 0.1123, 0.2182, 0.7427], ["Al", 0.2135, 0.7161, 0.5426], ["Zr", 0.216, 0.4288, 0.5948], ["N", 0.9389, 0.9616, 0.6643], ["N", 0.2279, 0.0033, 0.6607], ["Al", 0.4751, 0.4374, 0.532], ["Al", 0.5688, 0.1598, 0.6628], ["N", 0.3734, 0.3488, 0.8613], ["O", 0.3168, 0.9338, 0.75], ["O", 0.0998, 0.5733, 0.796], ["Al", 0.9358, 0.2134, 0.8882], ["O", 0.6691, 0.9323, 0.8595], ["Al", 0.5783, 0.6829, 0.5818], ["Al", 0.3475, 0.6954, 0.6301], ["O", 0.0238, 0.1975, 0.6434], ["O", 0.9268, 0.71, 0.9576], ["O", 0.8087, 0.1176, 0.8969], ["Al", 0.4883, 0.0106, 0.5336], ["Al", 0.9263, 0.3491, 0.5317], ["Al", 0.7568, 0.9869, 0.5815], ["O", 0.6435, 0.4931, 0.6332], ["Zr", 0.7718, 0.7963, 0.8263], ["O", 0.5502, 0.2755, 0.9367], ["N", 0.5877, 0.6376, 0.4632], ["O", 0.8565, 0.1018, 0.5883], ["O", 0.2645, 0.7878, 0.5943], ["Al", 0.7086, 0.4619, 0.58], ["O", 0.2361, 0.519, 0.9353], ["Al", 0.3819, 0.8973, 0.9337], ["Al", 0.9693, 0.3486, 0.62], ["O", 0.509, 0.0501, 0.6277], ["Al", 0.6191, 0.9235, 0.7407], ["O", 0.2572, 0.9837, 0.9528], ["O", 0.0748, 0.6772, 0.8865], ["Al", 0.7685, 0.4687, 0.8591], ["Al", 0.4703, 0.5063, 0.8434], ["Al", 0.8171, 0.5423, 0.7632], ["Al", 0.5458, 0.1824, 0.7888], ["Al", 0.3882, 0.8003, 0.7253], ["O", 0.3167, 0.7765, 0.9033], ["Al", 0.177, 0.1693, 0.6589], ["O", 0.1623, 0.249, 0.7973], ["O", 0.7145, 0.1482, 0.675], ["O", 0.4807, 0.1757, 0.5299], ["O", 0.6435, 0.0486, 0.5497], ["O", 0.3556, 0.0114, 0.5687], ["Al", 0.2527, 0.447, 0.8831], ["Al", 0.3789, 0.2799, 0.7211], ["Al", 0.8276, 0.0603, 0.6955], ["O", 0.1731, 0.5497, 0.7147], ["Al", 0.9148, 0.7044, 0.9028], ["O", 0.2307, 0.779, 0.8199], ["Al", 0.1131, 0.0383, 0.9365], ["O", 0.846, 0.389, 0.5805], ["Zr", 0.0352, 0.4042, 0.8073], ["O", 0.8527, 0.9528, 0.7957], ["O", 0.3177, 0.5759, 0.8584], ["O", 0.943, 0.2478, 0.9514], ["Al", 0.2699, 0.9381, 0.8068], ["O", 0.5394, 0.1591, 0.8456], ["O", 0.3106, 0.7282, 0.6838], ["O", 0.7475, 0.9316, 0.9559], ["O", 0.0299, 0.3519, 0.7411], ["O", 0.0209, 0.9201, 0.9489], ["N", 0.3263, 0.735, 0.4989], ["O", 0.7594, 0.4406, 0.9636], ["O", 0.7247, 0.6233, 0.5683], ["O", 0.4018, 0.2384, 0.7761], ["O", 0.0837, 0.9834, 0.584], ["O", 0.6522, 0.2876, 0.7743], ["O", 0.0537, 0.338, 0.5682], ["N", 0.4978, 0.9035, 0.6995], ["Al", 0.5168, 0.2904, 0.8811], ["O", 0.2301, 0.2504, 0.7058], ["O", 0.8471, 0.8688, 0.5588], ["O", 0.7111, 0.4931, 0.724], ["Al", 0.7681, 0.5342, 0.6711], ["O", 0.6924, 0.1612, 0.9863], ["O", 0.4312, 0.6649, 0.7477], ["Al", 0.4935, 0.4371, 0.6508], ["O", 0.8546, 0.4455, 0.8078], ["O", 0.4482, 0.4384, 0.4777], ["Al", 0.1074, 0.1157, 0.8342], ["O", 0.3695, 0.362, 0.9778], ["O", 0.1316, 0.6053, 0.4598], ["O", 0.53, 0.4985, 0.7909], ["O", 0.4988, 0.7588, 0.6221], ["Al", 0.3329, 0.5647, 0.7014], ["O", 0.2729, 0.0903, 0.8359], ["O", 0.7946, 0.6869, 0.6668], ["O", 0.2004, 0.5704, 0.5624], ["N", 0.0664, 0.8159, 0.7336], ["O", 0.8014, 0.2621, 0.5039], ["Al", 0.9775, 0.0599, 0.6182], ["O", 0.9599, 0.7576, 0.8114]]}, "structure_after_r2scan": {"lattice_angstrom": [[11.106, 0.0, 0.0], [0.0, 11.106, 0.0], [0.0, 0.0, 31.38]], "sites_fractional": [["Si", 0.0345, 0.0209, 0.4471], ["Ge", 0.2338, 0.2244, 0.4266], ["Si", 0.0209, 0.5104, 0.4476], ["Ge", 0.2464, 0.7153, 0.4466], ["Si", 0.5441, 0.0244, 0.4437], ["Ge", 0.7532, 0.2329, 0.4438], ["Si", 0.516, 0.5103, 0.4395], ["Ge", 0.7192, 0.7152, 0.4387], ["Si", 0.1153, 0.3795, 0.3967], ["Ge", 0.3986, 0.1169, 0.3971], ["Si", 0.1272, 0.866, 0.4057], ["Ge", 0.3794, 0.6167, 0.3954], ["Si", 0.6369, 0.3767, 0.4], ["Ge", 0.8928, 0.118, 0.4002], ["Si", 0.629, 0.8766, 0.3985], ["Ge", 0.8798, 0.6143, 0.4003], ["Si", 0.0006, 0.248, 0.3532], ["Ge", 0.2447, 0.9944, 0.3565], ["Si", 0.0022, 0.75, 0.3569], ["Ge", 0.2455, 0.4986, 0.3524], ["Si", 0.5098, 0.2559, 0.3543], ["Ge", 0.7521, 0.0014, 0.3545], ["Si", 0.5023, 0.7525, 0.3543], ["Ge", 0.7518, 0.4993, 0.353], ["Si", 0.1223, 0.125, 0.3097], ["Ge", 0.3778, 0.375, 0.3097], ["Si", 0.1223, 0.625, 0.3097], ["Ge", 0.3778, 0.875, 0.3097], ["Si", 0.6223, 0.125, 0.3097], ["Ge", 0.8778, 0.375, 0.3097], ["Si", 0.6223, 0.625, 0.3097], ["Ge", 0.8778, 0.875, 0.3097], ["Si", 0.0027, 0.0, 0.2654], ["Ge", 0.2472, 0.25, 0.2654], ["Si", 0.0027, 0.5, 0.2654], ["Ge", 0.2472, 0.75, 0.2654], ["Si", 0.5027, 0.0, 0.2654], ["Ge", 0.7472, 0.25, 0.2654], ["Si", 0.5027, 0.5, 0.2654], ["Ge", 0.7472, 0.75, 0.2654], ["Si", 0.1223, 0.375, 0.2212], ["Ge", 0.3778, 0.125, 0.2212], ["Si", 0.1223, 0.875, 0.2212], ["Ge", 0.3778, 0.625, 0.2212], ["Si", 0.6223, 0.375, 0.2212], ["Ge", 0.8778, 0.125, 0.2212], ["Si", 0.6223, 0.875, 0.2212], ["Ge", 0.8778, 0.625, 0.2212], ["Si", 0.0027, 0.25, 0.177], ["Ge", 0.2472, 0.0, 0.177], ["Si", 0.0027, 0.75, 0.177], ["Ge", 0.2472, 0.5, 0.177], ["Si", 0.5027, 0.25, 0.177], ["Ge", 0.7472, 0.0, 0.177], ["Si", 0.5027, 0.75, 0.177], ["Ge", 0.7472, 0.5, 0.177], ["Si", 0.1223, 0.125, 0.1327], ["Ge", 0.3778, 0.375, 0.1327], ["Si", 0.1223, 0.625, 0.1327], ["Ge", 0.3778, 0.875, 0.1327], ["Si", 0.6223, 0.125, 0.1327], ["Ge", 0.8778, 0.375, 0.1327], ["Si", 0.6223, 0.625, 0.1327], ["Ge", 0.8778, 0.875, 0.1327], ["Si", 0.0008, 0.0016, 0.0905], ["Ge", 0.2477, 0.2539, 0.0844], ["Si", 0.9964, 0.5045, 0.0868], ["Ge", 0.2418, 0.7496, 0.0862], ["Si", 0.4992, 0.0057, 0.0888], ["Ge", 0.743, 0.2523, 0.0866], ["Si", 0.4943, 0.5017, 0.0889], ["Ge", 0.752, 0.748, 0.0899], ["Si", 0.1125, 0.3794, 0.0386], ["Ge", 0.3984, 0.1409, 0.0381], ["Si", 0.1032, 0.8726, 0.0442], ["Ge", 0.376, 0.6262, 0.0419], ["Si", 0.6116, 0.3826, 0.0432], ["Ge", 0.8806, 0.1217, 0.0454], ["Si", 0.6213, 0.8762, 0.0502], ["Ge", 0.8948, 0.649, 0.0414], ["Si", 0.0087, 0.2291, 0.9978], ["Ge", 0.2355, 0.0201, 0.0108], ["Si", 0.0267, 0.8016, 0.9778], ["Ge", 0.2649, 0.4833, 0.9936], ["Si", 0.4877, 0.29, 0.988], ["Ge", 0.7323, 0.0079, 0.0038], ["Si", 0.5242, 0.7406, 0.0052], ["Ge", 0.7277, 0.5372, 0.0083], ["O", 0.9748, 0.9946, 0.4924], ["O", 0.4477, 0.8196, 0.9728], ["Al", 0.8081, 0.8409, 0.6635], ["Al", 0.99, 0.8913, 0.7786], ["O", 0.9381, 0.575, 0.7303], ["O", 0.097, 0.986, 0.8033], ["O", 0.5064, 0.6751, 0.8394], ["O", 0.0765, 0.7819, 0.5285], ["Al", 0.9923, 0.9045, 0.5373], ["O", 0.7483, 0.9229, 0.7091], ["O", 0.6969, 0.8979, 0.6241], ["O", 0.9489, 0.1988, 0.8276], ["O", 0.5054, 0.2849, 0.6317], ["O", 0.7236, 0.6456, 0.7911], ["Al", 0.3081, 0.2423, 0.8221], ["O", 0.9622, 0.4407, 0.4876], ["Al", 0.0719, 0.6609, 0.7408], ["Al", 0.5446, 0.8996, 0.6413], ["O", 0.6213, 0.0596, 0.7712], ["Al", 0.5143, 0.9953, 0.8588], ["O", 0.1561, 0.7346, 0.9702], ["O", 0.2455, 0.2321, 0.6184], ["Al", 0.4836, 0.7029, 0.5029], ["Al", 0.2271, 0.9453, 0.5988], ["Al", 0.0225, 0.4633, 0.6955], ["O", 0.0907, 0.4259, 0.6452], ["Zr", 0.7964, 0.1346, 0.7904], ["O", 0.3573, 0.3624, 0.5621], ["Al", 0.7544, 0.7481, 0.5342], ["O", 0.1399, 0.1242, 0.4551], ["N", 0.3522, 0.53, 0.6391], ["Zr", 0.3954, 0.1931, 0.588], ["N", 0.4531, 0.4218, 0.7088], ["O", 0.6032, 0.4279, 0.8669], ["Al", 0.7655, 0.9629, 0.9036], ["Al", 0.3583, 0.0107, 0.6964], ["O", 0.0694, 0.123, 0.8898], ["Al", 0.0804, 0.9436, 0.6925], ["O", 0.0903, 0.0923, 0.7158], ["O", 0.481, 0.5866, 0.5486], ["Al", 0.5826, 0.4191, 0.7475], ["O", 0.8555, 0.8451, 0.8822], ["Al", 0.6371, 0.2005, 0.5204], ["O", 0.8312, 0.3423, 0.8851], ["O", 0.1106, 0.4031, 0.8621], ["O", 0.4742, 0.9524, 0.4817], ["N", 0.6316, 0.1368, 0.4638], ["O", 0.8072, 0.7464, 0.484], ["O", 0.6191, 0.6433, 0.9853], ["Al", 0.094, 0.7024, 0.8305], ["O", 0.1198, 0.1352, 0.9833], ["Al", 0.2003, 0.6805, 0.9218], ["O", 0.8687, 0.1439, 0.738], ["O", 0.5918, 0.7875, 0.538], ["O", 0.8107, 0.6163, 0.8727], ["Al", 0.3629, 0.7474, 0.8487], ["O", 0.4091, 0.9041, 0.8304], ["O", 0.4421, 0.1493, 0.7006], ["O", 0.6087, 0.8212, 0.779], ["O", 0.6086, 0.3657, 0.5466], ["Al", 0.555, 0.6679, 0.7843], ["Zr", 0.7464, 0.2783, 0.9445], ["O", 0.4682, 0.0031, 0.9099], ["O", 0.8818, 0.4332, 0.6632], ["Al", 0.1097, 0.2271, 0.7411], ["Al", 0.2085, 0.7147, 0.541], ["Zr", 0.2059, 0.4269, 0.5936], ["N", 0.9322, 0.9619, 0.6608], ["N", 0.2242, 0.9992, 0.6577], ["Al", 0.4673, 0.4334, 0.531], ["Al", 0.5607, 0.1598, 0.6607], ["N", 0.3702, 0.3536, 0.8602], ["O", 0.3119, 0.9368, 0.7476], ["O", 0.0935, 0.5793, 0.7946], ["Al", 0.9278, 0.211, 0.8878], ["O", 0.6625, 0.9343, 0.859], ["Al", 0.5726, 0.6797, 0.5803], ["Al", 0.3407, 0.6939, 0.6281], ["O", 0.0133, 0.1984, 0.6402], ["O", 0.9256, 0.7134, 0.9566], ["O", 0.8023, 0.1168, 0.8978], ["Al", 0.4765, 0.0152, 0.5317], ["Al", 0.9186, 0.3489, 0.5303], ["Al", 0.7487, 0.9842, 0.5782], ["O", 0.6369, 0.491, 0.6329], ["Zr", 0.7657, 0.8014, 0.8257], ["O", 0.5459, 0.278, 0.9367], ["N", 0.5852, 0.6341, 0.4621], ["O", 0.8478, 0.0997, 0.5846], ["O", 0.2579, 0.7877, 0.5928], ["Al", 0.7012, 0.4582, 0.5797], ["O", 0.2353, 0.5245, 0.9343], ["Al", 0.3783, 0.8995, 0.9336], ["Al", 0.9615, 0.3493, 0.6189], ["O", 0.4983, 0.0493, 0.6266], ["Al", 0.6141, 0.9265, 0.7387], ["O", 0.2531, 0.9853, 0.9522], ["O", 0.0716, 0.6815, 0.8855], ["Al", 0.7649, 0.4687, 0.86], ["Al", 0.4674, 0.5107, 0.8425], ["Al", 0.8116, 0.5457, 0.7626], ["Al", 0.5412, 0.1848, 0.7882], ["Al", 0.3837, 0.8015, 0.7236], ["O", 0.3127, 0.7809, 0.9019], ["Al", 0.1636, 0.1663, 0.6614], ["O", 0.1564, 0.2527, 0.7961], ["O", 0.707, 0.1498, 0.6729], ["O", 0.4709, 0.1781, 0.5289], ["O", 0.632, 0.0467, 0.5485], ["O", 0.3448, 0.0134, 0.5665], ["Al", 0.2503, 0.4533, 0.8822], ["Al", 0.3749, 0.2822, 0.7199], ["Al", 0.8222, 0.062, 0.692], ["O", 0.165, 0.5543, 0.7131], ["Al", 0.911, 0.7062, 0.9023], ["O", 0.2243, 0.7867, 0.8191], ["Al", 0.1092, 0.0408, 0.9363], ["O", 0.8391, 0.3866, 0.5797], ["Zr", 0.0296, 0.4099, 0.8067], ["O", 0.8446, 0.956, 0.7939], ["O", 0.3149, 0.5806, 0.8561], ["O", 0.94, 0.2477, 0.9512], ["Al", 0.2654, 0.9434, 0.8043], ["O", 0.5338, 0.1623, 0.8449], ["O", 0.3072, 0.7278, 0.6822], ["O", 0.7368, 0.9298, 0.9558], ["O", 0.0229, 0.3576, 0.7408], ["O", 0.0146, 0.9247, 0.9485], ["N", 0.3226, 0.7295, 0.498], ["O", 0.7596, 0.4436, 0.9623], ["O", 0.7196, 0.6184, 0.5684], ["O", 0.3975, 0.2413, 0.7753], ["O", 0.0761, 0.9829, 0.5812], ["O", 0.6499, 0.2886, 0.7732], ["O", 0.0468, 0.3396, 0.5669], ["N", 0.4933, 0.9038, 0.6973], ["Al", 0.5124, 0.294, 0.8812], ["O", 0.2262, 0.2644, 0.7048], ["O", 0.8412, 0.8657, 0.5571], ["O", 0.7061, 0.4959, 0.7234], ["Al", 0.7609, 0.5355, 0.6702], ["O", 0.6886, 0.16, 0.9865], ["O", 0.427, 0.6691, 0.7477], ["Al", 0.4864, 0.4369, 0.6497], ["O", 0.8488, 0.4493, 0.8075], ["O", 0.4462, 0.4348, 0.4766], ["Al", 0.1009, 0.1196, 0.833], ["O", 0.3659, 0.3653, 0.9766], ["O", 0.1297, 0.6015, 0.4587], ["O", 0.5287, 0.5019, 0.7902], ["O", 0.4924, 0.7574, 0.6199], ["Al", 0.3255, 0.5646, 0.6993], ["O", 0.2664, 0.0937, 0.8346], ["O", 0.7875, 0.688, 0.6652], ["O", 0.1935, 0.5717, 0.563], ["N", 0.0576, 0.8223, 0.7316], ["O", 0.7934, 0.263, 0.5031], ["Al", 0.9696, 0.0615, 0.6143], ["O", 0.9564, 0.764, 0.8112]]}, "definitions": "The barrier for holes is the channel's valence edge less the insulator's, and that for electrons is the insulator's conduction edge less the channel's. By our own rule, the glass's valence edge passes over one filled level for every 20 anions, which in oxides usually puts it 0.2 to 0.7 eV under the highest, and with nitrogen can put it further. Its conduction edge passes over up to as many empty levels that are spread over fewer than ten atoms.", "run_times": ["r²SCAN and HSE06 on the channel's crystal in our DFT code (8 atoms): 40 s on 16 vCPUs (AMD EPYC).", "melt, quench and vibrations of the glass with PET-MAD, 6 runs (124 atoms): 1,903 to 2,320 s each on 4 vCPUs (AMD EPYC).", "r²SCAN relaxation of the glass in our DFT code, 6 runs (124 atoms): 121 to 415 s each on 16 vCPUs (AMD EPYC, Intel Xeon).", "levels of the glass in our DFT code, once with HSE06 and twice with dielectric-dependent PBE0, 6 runs (124 atoms): 159 to 319 s each on 16 vCPUs (AMD EPYC, Intel Xeon).", "melt and quench of the insulator on the channel with PET-MAD, 10 runs (247 atoms): 675 to 2,429 s each on 16 vCPUs (AMD EPYC, Intel Xeon).", "r²SCAN relaxation of the stack in our DFT code, 10 runs (247 atoms): 156 to 357 s each on 16 vCPUs (AMD EPYC, Intel Xeon)."]}